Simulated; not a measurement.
{"formula": "Ta4V3Rh", "space_group": "P4/mmm", "property": "relaxed structure and formation energy", "method": {"name": "r²SCAN", "program": "our DFT code", "known_error": "On magnetic metals in our tests, it missed measured formation enthalpies by 0.08 eV per atom and volumes by 2% on average. Its competing phases and elements may have used any of our builds. Put on one zero, their energies agreed within 0.13 meV per atom in nine of ten, but about one magnetic run in fifty ended in another state."}, "notes": ["A learned potential took the relaxation's first steps, and DFT finished it. No distortion of lower symmetry was looked for, except any that an order of spins or orbitals brings, so the crystal may be unstable against one.", "The values with spin–orbit coupling rest on a further run, with no atom moved and the spins started along c. All the others leave it out. In our tests on six compounds, our DFT code and VASP differed by 0.01 eV per atom on average in the coupling's effect on the formation energy.", "The hull is built from a list of measured and predicted phases of these elements, in the same method. Most of those were relaxed by a learned potential and then loosely by DFT, which in a few left the potential's cell as it was.", "In our tests the cohesive energies of 22 transition metals missed by 0.4 eV per atom on average, and a compound carries its elements' errors in proportion.", "The states at the Fermi level are averaged over about 0.1 eV.", "A label such as V1 counts that element's sites, in the structure's order.", "The formation energy is relative to bcc Ta, bcc V and fcc Rh.", "Our list of phases has no other structure of this formula, so none was compared.", "r²SCAN can give a metal moments that are too large, or that the real one lacks, and can choose the wrong order."], "values": {"formation_energy_eV_per_atom": -0.188, "energy_above_hull_meV_per_atom": 66, "cohesive_energy_eV_per_atom": 6.6, "band_gap_eV": 0.0, "states_at_fermi_level_per_eV_per_atom": 0.91, "unenhanced_sommerfeld_coefficient_mJ_per_K2_per_mol_of_atoms": 2.15, "density_g_per_cm3": 13.0, "volume_Å3_per_atom": 15.64, "magnetic_order": "antiferromagnetic", "kind_of_order_is_decided_in_this_method": true, "net_moment_μB_per_formula_unit": 0.0, "formation_energy_with_spin_orbit_eV_per_atom": -0.198, "band_gap_with_spin_orbit_eV": 0.0, "states_at_fermi_level_with_spin_orbit_per_eV_per_atom": 0.9, "dimensions_of_bonding": 3, "is_polar": false, "nearest_neighbours_Å": {"Ta–V": 2.71, "Ta–Rh": 2.74}, "neighbours": {"Ta": "6 V (4 at 2.71 and 2 at 2.74 Å), 2 Rh at 2.74 Å and 6 Ta (1 at 3.11, 4 at 3.15 and 1 at 3.21 Å)", "V1": "8 Ta at 2.71 Å and 6 V (4 at 3.15 and 2 at 3.16 Å)", "V2": "8 Ta at 2.74 Å, 4 Rh at 3.15 Å and 2 V at 3.16 Å", "V3": "8 Ta at 2.71 Å, 4 V at 3.15 Å and 2 Rh at 3.16 Å", "Rh": "8 Ta at 2.74 Å and 6 V (4 at 3.15 and 2 at 3.16 Å)"}, "lowest_mixture_of_other_formulas": [{"formula": "TaV2", "space_group": "P6_3/mmc", "share_of_atoms": 0.45, "formation_energy_eV_per_atom": -0.136, "structure_is_by_analogy": true}, {"formula": "Ta3Rh", "space_group": "Pm-3n", "share_of_atoms": 0.4, "formation_energy_eV_per_atom": -0.364, "structure_is_by_analogy": true}, {"formula": "Ta2V3Rh", "space_group": "P6_3/mmc", "share_of_atoms": 0.15, "formation_energy_eV_per_atom": -0.314, "structure_is_by_analogy": true}], "energy_above_that_mixture_meV_per_atom": 66}, "structure": {"cell": {"a": 4.449, "c": 6.321}, "sites": [["Ta", "4i", 0, 0.5, 0.2461], ["V", "1a", 0, 0, 0], ["V", "1b", 0, 0, 0.5], ["V", "1c", 0.5, 0.5, 0], ["Rh", "1d", 0.5, 0.5, 0.5]], "relaxed_in": "r²SCAN", "before_relaxation": {"source": "a calculated one from the Alexandria database", "space_group": "P4/mmm", "cell": {"a": 4.465, "c": 6.354}, "sites": [["Ta", "4i", 0, 0.5, 0.2462], ["V", "1a", 0, 0, 0], ["V", "1b", 0, 0, 0.5], ["V", "1c", 0.5, 0.5, 0], ["Rh", "1d", 0.5, 0.5, 0.5]]}}, "notes_on_the_results": {"notes": ["The TaV₂ in the mixture lies 15 meV per atom below a measured form, which is in space group Fd-3m (COD 1527465)."]}, "run_times": {"relaxation_and_ground_state": ["The learned potential PET-OMat, first guess at the structure, which DFT may not use (8 atoms): 10 s on 4 vCPUs (Intel Xeon).", "Our DFT code, r²SCAN single point, 8 runs: from 6 s (8 atoms, 256 k-points, light settings) to 47 s (8 atoms, 768 k-points, spin-polarised) on 4 vCPUs, summing to 3.0 min.", "Our DFT code, r²SCAN single point, 4 runs (spin-polarised): from 15 s (16 atoms, 128 k-points, light settings) to 34 s (32 atoms, 64 k-points, light settings) on 16 vCPUs (AMD EPYC), summing to 97 s.", "Our DFT code, r²SCAN relaxation, 4 runs (spin-polarised, 4 steps): from 10 s (8 atoms, 294 k-points) to 20 s (16 atoms, 144 k-points) on 16 vCPUs, summing to 64 s.", "Our DFT code, r²SCAN single point with band energies (16 atoms, 384 k-points, bands at 111 k-points, spin-polarised): 56 s on 16 vCPUs (AMD EPYC).", "Our DFT code, r²SCAN single point with density of states (16 atoms, 147 k-points, 1,176-point k-mesh for the density of states, spin-polarised): 37 s on 16 vCPUs (AMD EPYC).", "Our DFT code, r²SCAN+SOC single point with density of states (16 atoms, 147 k-points, 1,176-point k-mesh for the density of states): 85 s on 16 vCPUs (AMD EPYC).", "Together these used 1.7 vCPU-hours."]}}